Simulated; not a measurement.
{"formula": "SmBiW2O9", "space_group": "Pnma", "property": "relaxed structure and ground state", "method": {"name": "PBEsol", "program": "our DFT code", "in_general": "The crystal is relaxed with density functional theory in our DFT code, a plane-wave PAW code, using PBEsol, a GGA functional, with spin. DFT starts from a learned potential's guess (PET-MAD or PET-OMat) where that lies near the starting structure, and from the starting structure too where the guess goes far. A few collinear magnetic orders are tried wherever a moment survives, and the relaxation keeps the starting symmetry unless such an order lowers it. All this is at 0 K, for perfectly ordered crystals, without zero-point energy, spin–orbit coupling, a Hubbard U or long-range dispersion forces.", "caveats": ["Sm's empty 4f level may really lie below the conduction band, and narrow the gap.", "Holding 4f in the core can leave false steps in formation energy against La and Lu, which keep it in the valence. We haven't measured them in PBEsol. A frozen 4f shell overstates the lanthanides' contraction. In our r²SCAN tests against measured cells, insulators' volumes were typically 2% too large with Pr or Nd and 1 to 2% too small with Dy to Tm, against 0.5% too large with Y, La or Lu.", "Spin–orbit coupling, which is left out, may narrow this gap. In our tests on 266 insulators with bismuth, pooled over methods from PBE and r²SCAN to hybrids and G₀W₀, it took 0.45 eV off the gap in the median, and up to 1.7.", "Our PAW files hold the 4f electrons of Sm in the core, as those of a trivalent ion, so its 4f moments and levels are left out unless a method treats that shell by name."]}, "notes": ["Sm is calculated as trivalent, with its 4f electrons held in the core, so their moment and levels are left out. Its PAW file is pslibrary's, regenerated by Quantum ESPRESSO 7.5's atomic code with an added f projector that was set by agreement with VASP.", "Holding 4f in the core can leave false steps in formation energy against La and Lu, which keep it in the valence. We haven't measured them in PBEsol. A frozen 4f shell overstates the lanthanides' contraction. In our r²SCAN tests against measured cells, insulators' volumes were typically 2% too large with Pr or Nd and 1 to 2% too small with Dy to Tm, against 0.5% too large with Y, La or Lu. Sm's empty 4f level may really lie below the conduction band, and narrow the gap."], "values": {"volume_Å3_per_atom": 14.01, "density_g_per_cm3": 7.94, "formation_energy_eV_per_atom": -2.36, "band_gap_eV": 2.85, "least_direct_gap_eV": 3.14, "magnetic_order_without_4f_moments": "none"}, "structure": {"cell": {"a": 32.515, "b": 5.663, "c": 3.957}, "sites": [["Sm", "4c", 0.167, 0.25, 0.235], ["Bi", "4c", 0.0269, 0.25, 0.7855], ["W", "4c", 0.2936, 0.25, 0.2975], ["W", "4c", 0.4217, 0.25, 0.7937], ["O", "4c", 0.2397, 0.25, 0.2282], ["O", "4c", 0.2975, 0.25, 0.7492], ["O", "4c", 0.4276, 0.25, 0.2474], ["O", "8d", 0.0287, 0.5206, 0.2393], ["O", "8d", 0.1119, 0.5034, 0.2374], ["O", "8d", 0.1791, 0.0252, 0.7322]], "relaxed_in": "PBEsol", "starting_structure": "a measured one from the Crystallography Open Database", "before_relaxation": {"space_group": "Pnma", "cell": {"a": 32.38, "b": 5.664, "c": 3.996}, "sites": [["Sm", "4c", 0.1665, 0.25, 0.236], ["Bi", "4c", 0.0275, 0.25, 0.7956], ["W", "4c", 0.294, 0.25, 0.3001], ["W", "4c", 0.4223, 0.25, 0.7982], ["O", "4c", 0.241, 0.25, 0.225], ["O", "4c", 0.2981, 0.25, 0.74], ["O", "4c", 0.4281, 0.25, 0.238], ["O", "8d", 0.028, 0.5203, 0.2371], ["O", "8d", 0.111, 0.5039, 0.24], ["O", "8d", 0.1787, 0.024, 0.733]]}}, "measured": ["Measured at an unlisted temperature: a = 32.380 Å, b = 5.664 Å and c = 3.996 Å (Li et al., Dalton Transactions, 2011; COD 7016237). The relaxed volume is 0.6% smaller. In the measured cell, the relaxed fractional coordinates put every atom within 0.05 Å of its measured place."], "notes_on_the_results": {"notes": ["Relaxed SmBiW₂O₉: space group Pnma, 52 atoms in the primitive cell, 14.01 Å³ per atom, 7.94 g/cm³", "Neighbours: Sm has 7 O at 2.30 to 2.39 Å [2 more O at 3.06 Å]. Bi has 6 O (2 at 2.23, 2 at 2.36 and 2 at 2.65 Å). W1 has 5 O (4 at 1.77 to 1.81 and 1 at 2.17 Å) [WO₅ trigonal bipyramid]. W2 has 6 O (3 at 1.79 to 1.81 and 3 at 2.08 to 2.17 Å) [WO₆ octahedron, uneven bonds, angles 77 to 103°]. O1 and O5 have 1 W at 1.77 to 1.79 Å and 1 Sm at 2.30 to 2.37 Å. O2 and O3 have 2 W (1 at 1.79 to 1.81 and 1 at 2.17 Å) (169 to 172° apart). O4 has 1 W at 2.08 Å and 3 Bi (1 at 2.23, 1 at 2.36 and 1 at 2.65 Å). O6 has 1 W at 1.81 Å and 2 Sm at 2.38 and 2.39 Å. The shortest Bi–W distance is 3.43 Å, Sm–W 3.56 Å, Bi–Bi 3.74 Å, Sm–Sm 3.96 Å and W–W 3.96 Å.", "DFT ends in this structure both from the starting structure and from a learned potential's guess.", "Formation energy: −2.360 eV per atom, from rhombohedral Sm (space group R-3m), rhombohedral Bi (space group R-3m), bcc W (space group Im-3m) and O₂ molecules.", "Magnetism: no moments survive from a start with parallel spins. Sm's 4f moment is left out, since its 4f electrons are held in the core.", "Band gap (PBEsol): 2.85 eV, indirect, from a point near k = (0, 0.42, 0.5) to Γ. The least direct gap is 3.14 eV, at a point near k = (0, 0, 0.43). Spin–orbit coupling, which is left out, may narrow this gap. In our tests on 266 insulators with bismuth, pooled over methods from PBE and r²SCAN to hybrids and G₀W₀, it took 0.45 eV off the gap in the median, and up to 1.7. Here k is in the reciprocal axes of the conventional cell."]}, "run_times": {"this_calculation": ["The learned potential PET-OMat, first guess at the structure, which DFT may not use (52 atoms): 18 s on 4 vCPUs (AMD EPYC).", "Our DFT code, PBEsol single point, 3 runs (52 atoms): from 19 s (60 k-points) to 39 s (20 k-points, spin-polarised) on 16 vCPUs, summing to 86 s.", "Our DFT code, PBEsol relaxation, 2 runs (52 atoms): 62 s (18 k-points, 8 steps) and 3.2 min (20 k-points, 11 steps) on 16 vCPUs.", "Our DFT code, PBEsol single point with band energies, 4 runs (52 atoms, 20 k-points): from 13 s (bands at 7 k-points) to 51 s (bands at 28 k-points) on 16 vCPUs, summing to 2.3 min.", "Together these used 2.1 vCPU-hours."]}}